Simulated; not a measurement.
{"formula": "LaMgAl", "space_group": "P6_3/mmc", "property": "optical response and colour of a metal", "method": {"name": "r²SCAN", "program": "dft", "known_error": "In our tests on 21 metals, its reflectance near 633 nm missed the measured one by 4 percentage points in the median, but by 19 to 28 in copper, TiN and AuAl₂, and in an earlier test by 38 in VN."}, "notes": ["The spectrum is that of independent particles, without local fields or spin–orbit coupling. The free electrons' damping isn't calculated, but taken as 0.1 eV. The transitions between bands are smeared by 0.1 eV, and their lifetimes, which would smooth peaks and dips, are left out.", "A reflectance is a flat surface's at normal incidence, and the colour is that of its mirror reflection in daylight. They and ε are means over polarisations. The film is free-standing and has that mean ε, and the sunlight is AM1.5G. The sphere is far smaller than the wavelength, and a value for a range is a mean over photon energy. The dip is the lowest clear local minimum from 390 to 750 nm, and its place is only rough.", "r²SCAN misplaces the f levels of La, so the transitions from or to them are unreliable.", "The lowest plasmon is taken as the first energy at which ε₁ rises through zero with an ε₂ under 2, or under 5 if that zero is sharp. The strongest peak of energy loss can lie far higher."], "values": {"unscreened_plasma_energy_of_free_electrons_eV": 2.49, "least_unscreened_plasma_energy_over_polarisations_eV": 2.37, "polarisation_of_plasmon_and_onset": "along c", "lowest_plasmon_eV": 3.6, "interband_onset_eV": null, "width_of_clear_window_above_plasmon_eV": 0.0, "reflectance_percent": {"450 nm": 66, "550 nm": 63, "633 nm": 58, "650 nm": 57}, "permittivity_at_633_nm": {"ε1": 3.8, "ε2": 29}, "dip_in_reflectance": {"wavelength_nm": 670, "reflectance_percent": 57}, "interband_ε2": {"0.5 eV": 27, "0.75 eV": 20, "1 eV": 17, "1.25 eV": 26, "1.5 eV": 41, "2 eV": 30, "3 eV": 9.7, "5 eV": 8.2}, "colour_CIELAB": {"L*": 83, "a*": -2, "b*": -3, "C*": 3}, "sunlight_absorbed_by_an_opaque_piece_percent": 42, "daylight_through_a_10_nm_film_percent": 15, "width_of_hyperbolic_range_eV": 0.0, "absorption_of_a_small_sphere_in_water_um2_per_um3": {"400 to 700 nm": 14, "700 to 1350 nm": 3.3}, "mean_interband_ε2_from_800_to_2500_nm": 25}, "structure": {"cell": {"a": 5.279, "c": 6.548}, "sites": [["La", "2c", "1/3", "2/3", 0.25], ["Mg", "2a", 0, 0, 0], ["Al", "2d", "1/3", "2/3", 0.75]], "relaxed_in": "r²SCAN", "starting_structure": "a calculated one from the Alexandria database"}, "ground_state": {"method": "r²SCAN", "program": "dft", "energy_above_hull_meV_per_atom": 66, "magnetic_order": "none"}, "notes_on_the_results": {"notes": ["The free electrons' plasma energy is 2.49 eV (2.4 across c and 2.7 along c). The plasmon is given for light polarised along c, where the crystal conducts best. That polarisation's ε₁ first rises through zero at 0.50 eV, but with an ε₂ of 37 that is too damped to count as a plasmon. The lowest zero that is sharp, or has little loss, is the plasmon at 3.60 eV. By axis, the lowest plasmons are: none under 8 eV (a zero at 0.48 eV is too damped) across c and 3.60 eV (a zero at 0.50 eV is too damped) along c.", "Up to 8 eV, the mean ε₂ of the transitions between bands has local peaks of 41 at 1.5 eV and 8.2 at 4.6 eV. For light polarised along c, the ε₂ of the transitions between bands is already over 1 at 0.3 eV, the lowest energy that is looked at, so no onset is given. It is over 1 at the plasmon, so no clear window, in which it would stay under 1, opens there.", "At 633 nm, by axis, ε is 7.4 + 32i across c and −3.3 + 24i along c.", "Between 0.5 and 5 eV, a small sphere of it in water absorbs with its most prominent peak at 3.51 eV, where its cross-section for each volume is 74 μm² per μm³ and ε is −1.9 + 3.4i for the polarisation that absorbs most. The sphere's plasmon needs ε₁ near −3.5 and a small ε₂.", "From 3.61 eV to 4.54 eV, ε₁ is negative for one polarisation and positive for another, and that is the widest of several such stretches. But to count as hyperbolic it has to be larger in size than ε₂ in both, and no such range is 0.05 eV wide. Within that stretch it comes nearest at 3.80 eV, where ε is −2.8 + 5.0i across c and 2.6 + 5.0i along c.", "The remaining notes are on the crystal's structure and ground state.", "Another structure of this formula, one built by analogy with a form of YMgAl, in space group P-62m, lies 57 meV per atom below the crystal."]}, "run_times": {"this_property": ["r²SCAN single point with independent-particle optics (6 atoms, 448 k-points, 93 bands, k·p interpolation between the k-points): 42 s on 4 vCPUs (Intel Xeon)."]}}